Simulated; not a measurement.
{"formula": "Sr2NiTaO6", "space_group": "I4/m", "property": "magnetic moments under pressure", "method": {"name": "r²SCAN+U (U = 2.4 eV on Ni), from cells of slightly less and more volume with the shape and atoms relaxed, at 0 K", "program": "dft", "known_error": "In our tests of r²SCAN on three strongly magnetic metals, the net moment's fall with pressure was within 12% of the measured one in two of them, but three times too small in YFe₂, and in 29 crystals whose d ln m/d ln V was 1 or more, another meta-GGA found no magnetic order in half, and typically differed by a factor of two in the rest."}, "notes": ["The values leave out spin–orbit coupling.", "The remaining notes are on the crystal's structure and ground state.", "r²SCAN+U can choose the wrong magnetic order, or give one to a crystal that really has none."], "caution": "The crystal's structure or ground state is in some doubt; see the notes after the results.", "structure": {"cell": {"a": 5.429, "c": 8.184}, "sites": [["Sr", "4d", 0, 0.5, 0.25], ["Ni", "2a", 0, 0, 0], ["Ta", "2b", 0, 0, 0.5], ["O", "4e", 0, 0, 0.2591], ["O", "8h", 0.2117, 0.278, 0]], "relaxed_in": "r²SCAN+U (U = 2.4 eV on Ni)", "starting_structure": "a calculated one, made by putting other elements into a structure from the Materials Project or the Crystallography Open Database and relaxing it with the learned potential PET-OMat"}, "values": {"log_moment_slope_with_log_volume": 2.35, "hydrostatic_bulk_modulus_GPa": 160}, "ground_state": {"method": "r²SCAN+U", "program": "dft", "energy_above_hull_meV_per_atom": 31, "magnetic_order": "antiferromagnetic", "kind_of_order_is_decided_in_this_method": false}, "notes_on_the_results": {"notes": ["With 2% less and more volume (steps of 0.02 in ln V), and the shape and atoms relaxed, in the same magnetic order, the pressure changes by +3.37 and −3.03 GPa, which is a bulk modulus of 160 GPa. Each 1% of volume changes a by 0.30% and c by 0.40%.", "The integral of the spin density's size, which is 0.15 μB per atom, changes by −4.60% when squeezed and by +4.80% when stretched, so d ln m/d ln V is 2.35.", "The remaining notes are on the crystal's structure and ground state.", "The magnetic order is undecided, since the lowest states are too close to rank with confidence.", "The Ni ions lie on a symmetry axis and, by a rough count from the net moment, may have their d level partly filled, and no run started from a Jahn–Teller distortion that alternates from ion to ion. So r²SCAN+U could have missed a gap that needs such a distortion, or an order of the orbitals or charges.", "The crystal comes out as a metal with its U, which suits insulators: a U favours moments, and an order of charges or orbitals that would open a gap can be missed."]}, "run_times": {"this_property": ["r²SCAN+U relaxation in a fixed cell, 7 runs (40 atoms, 196 k-points, spin-polarised): from 77 s (2 steps) to 6.1 min (5 steps) on 16 vCPUs, summing to 23 min."]}}